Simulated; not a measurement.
{"formula": "SmRhO3", "space_group": "Pnma", "property": "refractive index and optical absorption", "method": {"name": "r²SCAN by independent particles, moved to HSE06's gap, without excitons, local fields, phonons or spin–orbit coupling", "program": "our DFT code"}, "notes": ["The onsets share the error of HSE06's gap. In our tests on 13 compounds of Ru, Rh or Os without moments, to which it gave under 2.3 eV, HSE06's gap was always wider than the measured one, by 0.35 eV on average.", "The remaining notes are on the crystal's structure and ground state.", "Sm is calculated as trivalent, with its 4f electrons held in the core, so their moment and levels are left out. Its PAW file is pslibrary's, regenerated with an added f projector that was set by agreement with VASP.", "Sm's empty 4f level may really lie below the conduction band, and narrow the gap."], "caution": "Some of these results are doubtful; see the notes after them.", "structure": {"cell": {"a": 5.814, "b": 7.701, "c": 5.298}, "sites": [["Sm", "4c", 0.0806, 0.25, 0.4723], ["Rh", "4a", 0, 0, 0], ["O", "4c", 0.4599, 0.25, 0.6184], ["O", "8d", 0.1938, 0.5557, 0.6813]], "relaxed_in": "r²SCAN", "starting_structure": "a measured one from the Crystallography Open Database"}, "values": {"refractive_index_at_long_wavelengths": 2.62, "electronic_permittivity": 6.89, "refractive_index_at_589_nm": 2.88, "refractive_index_at_589_nm_by_polarisation": {"along a": 2.97, "along b": 2.79, "along c": 2.87}, "birefringence_at_long_wavelengths": 0.128, "birefringence_at_589_nm": 0.189, "abbe_number": null, "onset_of_direct_absorption_at_1_per_μm_eV": 2.66, "onset_above_band_gap_eV": 0.26, "onset_of_direct_absorption_at_10_per_μm_eV": 2.94, "direct_absorption_at_589_nm_per_μm": 0, "efficiency_of_an_ideal_solar_cell_0.5_μm_thick_by_direct_absorption_percent": 9.2}, "ground_state": {"method": "r²SCAN", "program": "our DFT code", "energy_above_hull_meV_per_atom": 0, "magnetic_order_without_4f_moments": "none"}, "notes_on_the_results": {"notes": ["The shift to HSE06's gap, of 1.39 eV, is probably set by d or f levels. It would then be false for the other transitions, and this spectrum far from the real one.", "Every transition is moved up by 1.39 eV, which makes the least direct gap 2.40 eV, as in HSE06. That is also its band gap.", "The transition across r²SCAN's least direct gap, at Γ, is forbidden or nearly so: its Kane energy 2|p|²/m is under 0.01 eV. No transition at that point up to 3.0 eV higher has a mean Kane energy of 1 eV.", "Some polarisation reaches 1 per μm at 2.62 eV, and at 2.72 eV all of them do, a spread of 0.10 eV. By axis, it is first reached at 2.62 eV along a, 2.72 eV along b and 2.66 eV along c.", "Up to 9 eV, the mean ε₂, smoothed, has peaks of 11 at 3.5 eV and 6.0 at 7.3 eV.", "The mean index rises by 0.3160 from 656 to 486 nm, for an Abbe number of 5.9, which doesn't count, since the crystal absorbs at or near those wavelengths.", "Sunlight (AM1.5G) offers 7.5 mA/cm² above the band gap of 2.40 eV, of which a film 500 nm thick on a mirror, with no reflection at its front, absorbs 4.8. With only the radiative loss of a perfect absorber with that gap, a film's efficiency would be 9.2%. That is as uncertain as the absorption near the edge.", "The shift exceeds the gap that it corrects, so the strength of the absorption near the edge is uncertain. The 4f electrons of Sm are held in the core, so every transition from or to them is missing, and the real crystal can absorb light below these onsets.", "The remaining notes are on the crystal's structure and ground state.", "In our tests on compounds of Rh, Ir, Pd, Pt or Au with oxygen or a halogen, so narrow a gap in r²SCAN was typically 45 to 65% narrower than HSE06's, which may itself be too wide."], "on_the_method": {"known_error": "In our test on pyrite, in which so large a shift was set by d levels, this method put the edge of absorption over 1 eV too high."}}, "run_times": {"this_property": ["Our DFT code, HSE06 single point with band energies (20 atoms, 64 k-points, bands at 1 k-point): 2.6 min on 16 vCPUs (AMD EPYC).", "Our DFT code, r²SCAN single point with independent-particle optics, 2 runs (20 atoms, 72 k-points): 28 s (1 k-point for the optics, 66 empty bands) and 9.1 min (95 empty bands) on 4 vCPUs (AMD EPYC).", "Together these used 81 vCPU-minutes."]}}